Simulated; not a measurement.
{"formula": "Ti2VCo3", "space_group": "P-3m1", "property": "optical response and colour of a metal", "method": {"name": "r²SCAN", "program": "dft", "known_error": "In our tests on 21 metals, its reflectance near 633 nm missed the measured one by 4 percentage points in the median, but by 19 to 28 in copper, TiN and AuAl₂, and in an earlier test by 38 in VN."}, "notes": ["The spectrum is that of independent particles, without local fields or spin–orbit coupling. The free electrons' damping isn't calculated, but taken as 0.1 eV. The transitions between bands are smeared by 0.1 eV, and their lifetimes, which would smooth peaks and dips, are left out.", "A reflectance is a flat surface's at normal incidence, and the colour is that of its mirror reflection in daylight. They and ε are means over polarisations. The film is free-standing and has that mean ε, and the sunlight is AM1.5G. The sphere is far smaller than the wavelength, and a value for a range is a mean over photon energy.", "These are the figures of the magnetic order that is given, and can change much with that order. The plasma energy and colour can be far off if the moments are false.", "The lowest plasmon is taken as the first energy at which ε₁ rises through zero with an ε₂ under 2, or under 5 if that zero is sharp. The strongest peak of energy loss can lie far higher. Over 8 eV ε₁ often grazes zero, so the plasmon can be many eV wide, and another zero could have counted. Its energy hasn't been tested against measurement.", "The remaining notes are on the crystal's structure and ground state.", "r²SCAN puts the magnetic metals Cr, Fe and Co too low in energy beside many of their compounds, so one that has been made can seem unstable, most of all where that element is among its competing phases.", "r²SCAN can give a metal moments that are too large, or that the real one lacks, and can choose the wrong order."], "values": {"unscreened_plasma_energy_of_free_electrons_eV": 3.44, "least_unscreened_plasma_energy_over_polarisations_eV": 3.32, "polarisation_of_plasmon_and_onset": "none, as they are those of the mean ε", "lowest_plasmon_eV": 15.85, "interband_onset_eV": null, "reflectance_percent": {"450 nm": 54, "550 nm": 50, "633 nm": 48, "650 nm": 48}, "permittivity_at_633_nm": {"ε1": 15, "ε2": 19}, "interband_ε2": {"0.5 eV": 60, "0.75 eV": 33, "1 eV": 19, "1.25 eV": 16, "1.5 eV": 17, "2 eV": 19, "3 eV": 32, "5 eV": 11}, "colour_CIELAB": {"L*": 76, "a*": 0, "b*": -4, "C*": 4}, "sunlight_absorbed_by_an_opaque_piece_percent": 47, "daylight_through_a_10_nm_film_percent": 19, "width_of_hyperbolic_range_eV": 0.0, "absorption_of_a_small_sphere_in_water_um2_per_um3": {"400 to 700 nm": 7.1, "700 to 1350 nm": 5.2}, "mean_interband_ε2_from_800_to_2500_nm": 26}, "structure": {"cell": {"a": 4.177, "c": 5.124}, "sites": [["Ti", "2d", "1/3", "2/3", 0.3233], ["V", "1a", 0, 0, 0], ["Co", "1b", 0, 0, 0.5], ["Co", "2d", "1/3", "2/3", 0.8311]], "relaxed_in": "r²SCAN", "starting_structure": "a calculated one from the Alexandria database"}, "ground_state": {"method": "r²SCAN", "program": "dft", "energy_above_hull_meV_per_atom": 6, "magnetic_order": "ferromagnetic"}, "notes_on_the_results": {"notes": ["The free electrons' plasma energy is 3.44 eV (3.5 across c and 3.3 along c). The mean ε₁ first rises through zero at 1.04 eV, but with an ε₂ of 19 that is too damped to count as a plasmon. The lowest zero that is sharp, or has little loss, is the plasmon at 15.85 eV.", "Up to 8 eV, the mean ε₂ of the transitions between bands has a local peak of 32 at 3.0 eV. It is already over 1 at 0.3 eV, the lowest energy that is looked at, so no onset is given. A clear window, in which it stays under 1 just above the plasmon, is looked for only where the plasmon lies under 5 eV.", "Between 0.5 and 5 eV, a small sphere of it in water absorbs with its most prominent peak at 1.10 eV, where its cross-section for each volume is 6.0 μm² per μm³ and ε is 3.5 + 15i for the polarisation that absorbs most. By 5 eV that cross-section has risen further, to 45. The sphere's plasmon needs ε₁ near −3.5 and a small ε₂."]}, "run_times": {"this_property": ["r²SCAN single point with independent-particle optics (6 atoms, 1,152 k-points, 104 bands, k·p interpolation between the k-points, spin-polarised): 2.8 min on 4 vCPUs (AMD EPYC)."]}}